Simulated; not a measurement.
{"formula": "BaZn2(PO4)2", "space_group": "P2_1/c", "property": "point defect", "of": {"defect": "F on O's site", "site": ["O", "4e", 0.4446, 0.6462, 0.6237]}, "method": {"name": "r²SCAN supercell at one k-point, searched from several starting structures in PBEsol, corrected for its size, and set against HSE06's band edges", "program": "VASP 6.6.1, with our DFT code for the band edges and the permittivity, and pydefect 0.10.1 for the correction", "known_error": "Twenty donors' levels were 0.15 eV from measured ones on average, but the seven deeper than 0.1 eV were 0.4 off and the worst 1.4; formation energies were 0.5 eV off for Schottky and Frenkel pairs, nearly all in halides, and a like calculation of neutral oxygen vacancies was 0.8 eV off."}, "notes": ["The remaining notes are on the crystal's structure and ground state.", "The gap in r²SCAN is typically 20 to 30% too narrow, by our tests."], "caution": "Some of these results are doubtful; see the notes after them.", "structure": {"cell": {"a": 8.594, "b": 9.773, "c": 9.141, "beta": 91.41}, "sites": [["Ba", "4e", 0.2466, 0.0843, 0.1041], ["Zn", "4e", 0.085, 0.6814, 0.0586], ["Zn", "4e", 0.4271, 0.0745, 0.7102], ["P", "4e", 0.0578, 0.0888, 0.742], ["P", "4e", 0.4528, 0.7029, 0.0734], ["O", "4e", 0.0058, 0.0513, 0.3076], ["O", "4e", 0.045, 0.6328, 0.6294], ["O", "4e", 0.0521, 0.1921, 0.6159], ["O", "4e", 0.226, 0.0799, 0.8042], ["O", "4e", 0.297, 0.6528, 0.0096], ["O", "4e", 0.4216, 0.1933, 0.5443], ["O", "4e", 0.4446, 0.6462, 0.6237], ["O", "4e", 0.4947, 0.1111, 0.2962]], "relaxed_in": "r²SCAN", "starting_structure": "a measured one from the Crystallography Open Database"}, "values": {"host_band_gap_eV": 6.11, "stable_charges": [1, -1], "transition_levels": [{"charges": "+1/-1", "above_valence_band_eV": 3.99, "below_conduction_band_eV": 2.12}], "formation_energy_with_fermi_level_at_valence_band_top_eV": {"+1": -2.53, "-1": 5.45}, "formation_energy_with_fermi_level_in_mid_gap_eV": 0.52, "growth_for_these_energies": {"favours_the_defect": "most", "chemical_potentials_from_elements_at_0_K_eV": {"F": -3.73, "O": -3.26}, "in_equilibrium_with": ["solid BaZnP₂O₇ from the Materials Project", "solid BaF₂ from the Materials Project", "solid ZnP₂ from the Materials Project", "solid Zn₂(PO₄)F (structure by analogy)"]}}, "ground_state": {"method": "r²SCAN", "program": "our DFT code", "energy_above_hull_meV_per_atom": 0, "magnetic_order": "none"}, "notes_on_the_results": {"notes": ["Charges from +1 to −1 were calculated, in a supercell of 104 atoms whose images lie 12.4 Å apart. There, at one mean-value k-point, away from Γ, VASP relaxed 13 defect structures with PBEsol, and then, with r²SCAN, the best at each charge that the defect held. A relaxation stops, often at its first step in the second functional, once it is predicted to gain under 4 meV more in the first or 8 meV in the second, and that gain is counted. One that runs out of steps may have up to 50 meV left. The size correction (after Kumagai and Oba) uses a static permittivity of 6.7 to 7.2 by axis. Of three sites it is on the one that is lowest at a charge of +1, by 0.17 and 0.23 eV in PBEsol. Its other charges were started only there, and on another site its levels may differ. Of the eight sites that O has, only three were calculated.", "Aligned by the mean electrostatic potential, HSE06's valence-band top lies 0.90 eV below r²SCAN's, and its conduction-band bottom 0.41 eV above r²SCAN's, whose gap is 4.81 eV with the supercell's settings. Unless it is said below, a deep level stays put while those edges move, so its depth changes by that edge's shift.", "The level (+1/−1) takes more than one electron at once (negative U), and there the charge 0 lies 1.15 eV higher.", "At a charge of +1, it has 1 P at 1.60 Å, where O had 1 P at 1.55 Å and 1 Zn at 1.98 Å (of which 1 Zn is now 2.62 Å away). At a charge of −1, it has 1 Zn at 2.08 Å and 2 Ba at 2.53 to 2.62 Å, where O had 1 P at 1.55 Å and 1 Zn at 1.98 Å (of which 1 P is now 3.05 Å away), and lies 1.2 Å off the site, and one O atom has moved 1.1 Å towards the defect's site.", "With the Fermi level at the valence-band top, the formation energy is 2.60 eV at a charge of 0. By these runs that charge is never stable.", "F₂ and O₂ are taken as no richer than at 1000 K and 1 bar, and all else is at 0 K. With the Fermi level less than 2.53 eV above the valence-band top, or less than 0.67 eV below the conduction-band bottom, its energy is below zero, so it would form until it had pushed the Fermi level back.", "Only the nearest neighbours are listed, so longer bonds may be left out. HSE06 often makes so wide a gap too narrow, by a few tenths of an eV or, in the widest, by over 2 eV, so levels may lie further from one edge or both than is given, and one just inside the true gap may be missed. The edges' error also passes into the formation energies of charged states, and of those with a shallow or localised carrier."]}, "run_times": {"this_property": ["Our DFT code, r²SCAN single point (52 atoms, 16 k-points): 14 s on 16 vCPUs (AMD EPYC).", "Our DFT code, HSE06 single point (52 atoms, 8 k-points): 2.9 min on 32 vCPUs (AMD EPYC).", "Our DFT code, r²SCAN single point with band energies (52 atoms, 36 k-points, bands at 4 k-points): 22 s on 16 vCPUs (AMD EPYC).", "Our DFT code, r²SCAN DFPT Γ-point phonons, permittivity and Born charges with their ground state (52 atoms, 16 k-points, further k-points of its own for the field's response): 4.6 min on 16 vCPUs (AMD EPYC).", "pydefect, finite-size charge corrections, 12 runs: 2 to 3 s each on 4 vCPUs (AMD EPYC), summing to 26 s.", "Its runs, timed or not, include those on the perfect crystal, and any on an element, but not those behind its hull of competing phases."]}}